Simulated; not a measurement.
{"material": "PdSn₄ on CdSe(000-1)", "family": "metallic compounds on III–V and II–VI semiconductors", "design": {"semiconductor": "CdSe", "face": "(000-1)", "contact": "PdSn4"}, "name": "PdSn₄ on CdSe(000-1)", "semiconductor": "CdSe", "semiconductor_face": "(000-1)", "contact": "PdSn4", "contact_structure": "relaxed from COD 1536196", "contact_space_group": "Ccce", "spin": "none, so any magnetic order is left out", "terminating_element": null, "segregated_element": null, "method": "Periodic cells of alternating semiconductor and contact, each with two interfaces and its own orientation of the contact, which takes the strain. The learned potential PET-MAD chose each cell's endings and arrangement. Our DFT code then relaxed all but the semiconductor's middle in r²SCAN (with that build's own PAW datasets, at 480 eV). That build's own runs of the bulk crystals set its energies and levels against tables of the crystals' lattices, energies of formation and HSE06 band edges. Those tables and the comparison with measurements were made beforehand, with older builds of our DFT code. The potential searched the cell twice, on slabs with 6 and with 12 Å of the contact, and the first structure was kept unless the second was over 0.02 J/m² lower by that potential. A barrier joins r²SCAN's Fermi level to the bulk's HSE06 band edges through the electrostatic potential in that middle, with spin–orbit coupling in the valence edge. It is the named face's, and the interface energy is the mean of that face's and the opposite one's. The interface energy is against the bulk semiconductor and the strained contact, whose strain energy is the learned potential's, at the chemical potentials given, which are in the middle of any range that is left free, and against the pure element for any added atoms. That with no reservoir has each cell at the potentials that favour it least, of those that the two crystals allow. A relaxation has settled once its forces are under 0.12 eV/Å and the next step promises under 0.03 eV, or once they are under 0.35 eV/Å and two steps have gained under 0.03 eV.", "check_against_measurements": {"summary": "This method failed its comparison with measurements on such contacts. Against 47 published barriers of cleanly laid contacts on III–V crystals, nearly all pure metals and two on an antimony-covered face, it was 0.30 eV off (root mean square), and 0.19 eV too low on average. The difference between two contacts on one crystal was 0.22 eV off, which is worse than the 0.17 eV of predicting none, though the difference between two semiconductors under one metal did beat that. These compounds, the ordered alloys and interface energies are unchecked. So these values are this method's, and aren't known to be a real contact's.", "properties": {}}, "notes": ["with one cell, the barrier is that of the arrangement found, and another search could give a different one", "on this polar face the barrier is rough, as the potential's slope in the semiconductor's middle is followed in a straight line to the face", "every interface is clean and at 0 K; the search lets the outer 3 to 4 Å of each crystal mix, which for a reactive metal can take up most or all of the contact, as that may be only 11 Å thick", "the search is short and can miss the lowest arrangement, and the barriers have no image lowering or band bending", "the k-mesh is shifted to leave out the zone's centre, so states at a band's very edge aren't sampled; a negative barrier means that the Fermi level lies in the band, and its size is rough", "VASP supplied the band edges' small steps from the k-mesh to the true extrema, and the spin–orbit shift", "the search could add or remove outer atoms, so the element that meets the contact needn't be the one that usually ends this face", "the comparison with measurements above has no II–VI crystal; in a separate one, electron barriers on ZnS, ZnTe and CdTe were nearly 0.4 eV too low"], "caution": "Some of these results are doubtful; see the notes after them.", "electron_barrier_eV": 0.13, "hole_barrier_eV": 1.29, "hse06_band_gap_eV": 1.41, "interface_energy_J_per_m2": 0.52, "interface_energy_with_no_reservoir_J_per_m2": 0.92, "values_are": "means over the cells", "cells_without_a_result": 0, "barrier_standard_error_eV": 0.14, "barrier_standard_error_is": "from the 0.14 eV by which such a contact's cells usually scatter", "chemical_potentials_against_the_elements_eV": {"Cd": -0.76, "Se": -0.76, "Pd": -0.63, "Sn": -0.16}, "cells": [{"contact_face": "(001)", "contact_strains_percent": [2.3, -0.5], "area_angstrom2": 114.5, "formula": "Cd49Pd12Se56Sn50", "electron_barrier_eV": 0.13, "hole_barrier_eV": 1.29, "interface_energy_J_per_m2": 0.52, "rough_electron_barrier_at_the_opposite_face_eV": -0.05, "k_mesh": [4, 4, 1], "largest_force_eV_per_angstrom": 0.068, "relaxation_settled": true, "thickest_mixed_layer_angstrom": 0.0, "contact_atoms": 62, "contact_atoms_over_3.6_angstrom_from_the_semiconductors": 48, "structure_from_the_learned_potential": {"lattice_angstrom": [[8.692, 7.528, 0.0], [-10.865, 3.764, 0.0], [5.703, 2.18, 41.166]], "species": ["Sn", "Sn", "Sn", "Sn", "Sn", "Sn", "Sn", "Sn", "Sn", "Sn", "Sn", "Sn", "Pd", "Pd", "Pd", "Sn", "Sn", "Sn", "Sn", "Sn", "Sn", "Sn", "Se", "Se", "Se", "Se", "Se", "Se", "Se", "Cd", "Cd", "Cd", "Cd", "Cd", "Cd", "Cd", "Se", "Se", "Se", "Se", "Se", "Se", "Se", "Cd", "Cd", "Cd", "Cd", "Cd", "Cd", "Cd", "Se", "Se", "Se", "Se", "Se", "Se", "Se", "Cd", "Cd", "Cd", "Cd", "Cd", "Cd", "Cd", "Se", "Se", "Se", "Se", "Se", "Se", "Se", "Cd", "Cd", "Cd", "Cd", "Cd", "Cd", "Cd", "Se", "Se", "Se", "Se", "Se", "Se", "Se", "Cd", "Cd", "Cd", "Cd", "Cd", "Cd", "Cd", "Se", "Se", "Se", "Se", "Se", "Se", "Se", "Cd", "Cd", "Cd", "Cd", "Cd", "Cd", "Cd", "Se", "Se", "Se", "Se", "Se", "Se", "Se", "Cd", "Cd", "Cd", "Cd", "Cd", "Cd", "Cd", "Se", "Se", "Se", "Se", "Se", "Se", "Se", "Sn", "Sn", "Sn", "Sn", "Sn", "Sn", "Sn", "Pd", "Pd", "Pd", "Sn", "Sn", "Sn", "Sn", "Sn", "Sn", "Sn", "Sn", "Sn", "Sn", "Sn", "Sn", "Pd", "Pd", "Pd", "Sn", "Sn", "Sn", "Sn", "Sn", "Sn", "Sn", "Sn", "Sn", "Sn", "Sn", "Sn", "Pd", "Pd", "Pd"], "cartesian_positions_angstrom": [[-2.991, 3.402, -17.193], [-0.71, 9.7, -17.159], [-2.264, 7.24, -16.947], [2.109, 2.183, -17.029], [3.555, 4.755, -16.943], [4.361, 8.324, -16.836], [1.532, 7.283, -16.04], [-0.054, 4.56, -16.058], [6.524, 5.932, -15.852], [-6.614, 3.228, -15.906], [-5.101, 5.924, -15.84], [-0.742, 1.154, -15.833], [-2.563, 5.178, -15.277], [-9.103, 3.975, -15.259], [3.969, 6.376, -14.829], [-2.363, 2.853, -13.906], [-5.989, 7.851, -13.68], [-1.867, 9.795, -13.705], [-5.192, 2.142, -13.488], [1.623, 5.777, -13.197], [-2.234, 6.287, -12.952], [-8.438, 4.932, -12.947], [3.709, 7.335, -12.189], [-0.203, 7.883, -12.189], [-4.029, 7.983, -11.859], [-6.151, 4.054, -11.854], [2.838, 3.562, -11.814], [0.12, 0.424, -11.818], [-1.344, 4.071, -11.731], [-0.063, 7.567, -9.486], [4.257, 7.534, -9.433], [-2.204, 11.218, -9.234], [-4.405, 7.485, -9.256], [-6.512, 3.721, -9.235], [-2.136, 3.729, -9.208], [2.18, 3.732, -9.143], [-8.702, 4.974, -8.406], [4.348, 5.065, -8.435], [-4.325, 4.994, -8.418], [-2.196, 8.729, -8.416], [-2.252, 1.204, -8.47], [0.036, 5.088, -8.44], [2.108, 8.74, -8.468], [-8.692, 5.018, -5.757], [4.346, 5.018, -5.757], [-4.346, 5.018, -5.757], [-2.173, 8.782, -5.757], [-2.173, 1.255, -5.757], [0.0, 5.018, -5.757], [2.173, 8.782, -5.757], [-6.519, 3.764, -4.877], [-4.346, 7.528, -4.877], [-2.173, 3.764, -4.877], [0.0, 7.528, -4.877], [0.0, 0.0, -4.877], [2.173, 3.764, -4.877], [4.346, 7.528, -4.877], [-6.519, 3.764, -2.212], [-4.346, 7.528, -2.212], [-2.173, 3.764, -2.212], [0.0, 7.528, -2.212], [0.0, 0.0, -2.212], [2.173, 3.764, -2.212], [4.346, 7.528, -2.212], [-8.692, 5.018, -1.332], [4.346, 5.018, -1.332], [-4.346, 5.018, -1.332], [-2.173, 8.782, -1.332], [-2.173, 1.255, -1.332], [0.0, 5.018, -1.332], [2.173, 8.782, -1.332], [-8.692, 5.018, 1.332], [4.346, 5.018, 1.332], [-4.346, 5.018, 1.332], [-2.173, 8.782, 1.332], [-2.173, 1.255, 1.332], [0.0, 5.018, 1.332], [2.173, 8.782, 1.332], [-6.519, 3.764, 2.212], [-4.346, 7.528, 2.212], [-2.173, 3.764, 2.212], [0.0, 7.528, 2.212], [0.0, 0.0, 2.212], [2.173, 3.764, 2.212], [4.346, 7.528, 2.212], [-6.519, 3.764, 4.877], [-4.346, 7.528, 4.877], [-2.173, 3.764, 4.877], [0.0, 7.528, 4.877], [0.0, 0.0, 4.877], [2.173, 3.764, 4.877], [4.346, 7.528, 4.877], [-8.692, 5.018, 5.757], [4.346, 5.018, 5.757], [-4.346, 5.018, 5.757], [-2.173, 8.782, 5.757], [-2.173, 1.255, 5.757], [0.0, 5.018, 5.757], [2.173, 8.782, 5.757], [-8.676, 4.946, 8.392], [4.372, 5.021, 8.411], [-4.351, 5.03, 8.403], [-2.182, 8.798, 8.395], [-2.138, 1.256, 8.413], [-0.037, 5.012, 8.404], [2.207, 8.791, 8.411], [2.166, 3.724, 9.173], [0.003, 7.538, 9.23], [-4.33, 7.53, 9.316], [4.377, 7.531, 9.304], [-2.196, 3.764, 9.322], [-10.846, 3.755, 9.351], [-6.499, 3.763, 9.351], [2.141, 3.615, 11.775], [-0.168, 7.643, 11.851], [-4.164, 7.523, 11.97], [4.406, 7.581, 11.964], [-2.132, 11.09, 12.01], [-2.252, 3.788, 11.986], [-6.467, 3.871, 12.012], [4.31, 4.97, 12.625], [0.035, 5.042, 12.638], [2.143, 8.775, 12.73], [-2.064, 1.274, 12.855], [-8.694, 4.986, 13.013], [-4.343, 5.078, 13.037], [-2.157, 8.735, 13.137], [3.39, 4.445, 15.101], [0.489, 5.276, 15.291], [1.781, 8.089, 15.337], [-7.77, 4.877, 15.673], [-1.389, 1.372, 15.626], [-5.062, 6.274, 15.694], [4.718, 7.416, 15.902], [-1.012, 3.716, 16.874], [5.164, 4.994, 17.011], [1.044, 10.053, 16.967], [-1.539, 10.854, 17.43], [-3.53, 4.494, 17.568], [1.434, 2.812, 17.647], [-5.153, 1.872, 17.919], [-3.18, 8.197, 17.92], [2.706, 5.65, 18.115], [5.683, 6.935, 18.89], [0.652, 8.181, 18.863], [-0.83, 5.61, 18.817], [-5.919, 6.745, 18.885], [-1.466, 1.964, 18.895], [-7.414, 4.208, 19.045], [-3.357, 6.201, 19.884], [0.974, 1.205, 19.953], [3.178, 7.544, 20.081], [-3.622, 8.811, 21.005], [0.625, 3.811, 20.924], [-5.833, 2.57, 21.148], [3.443, 4.826, 20.972], [-3.021, 3.652, 20.924], [-0.834, 9.926, 20.96], [-5.256, 6.122, 21.971], [-0.854, 1.11, 22.066], [1.206, 7.48, 22.035], [5.038, 7.6, 22.104], [-1.527, 6.301, 21.985], [-8.102, 5.09, 22.156], [5.295, 4.927, 22.99], [-1.128, 3.728, 23.055], [0.884, 10.022, 23.204]]}, "structure_relaxed_in_r2scan": {"lattice_angstrom": [[8.692, 7.528, 0.0], [-10.865, 3.764, 0.0], [5.676, 2.147, 41.122]], "species": ["Sn", "Sn", "Sn", "Sn", "Sn", "Sn", "Sn", "Sn", "Sn", "Sn", "Sn", "Sn", "Pd", "Pd", "Pd", "Sn", "Sn", "Sn", "Sn", "Sn", "Sn", "Sn", "Se", "Se", "Se", "Se", "Se", "Se", "Se", "Cd", "Cd", "Cd", "Cd", "Cd", "Cd", "Cd", "Se", "Se", "Se", "Se", "Se", "Se", "Se", "Cd", "Cd", "Cd", "Cd", "Cd", "Cd", "Cd", "Se", "Se", "Se", "Se", "Se", "Se", "Se", "Cd", "Cd", "Cd", "Cd", "Cd", "Cd", "Cd", "Se", "Se", "Se", "Se", "Se", "Se", "Se", "Cd", "Cd", "Cd", "Cd", "Cd", "Cd", "Cd", "Se", "Se", "Se", "Se", "Se", "Se", "Se", "Cd", "Cd", "Cd", "Cd", "Cd", "Cd", "Cd", "Se", "Se", "Se", "Se", "Se", "Se", "Se", "Cd", "Cd", "Cd", "Cd", "Cd", "Cd", "Cd", "Se", "Se", "Se", "Se", "Se", "Se", "Se", "Cd", "Cd", "Cd", "Cd", "Cd", "Cd", "Cd", "Se", "Se", "Se", "Se", "Se", "Se", "Se", "Sn", "Sn", "Sn", "Sn", "Sn", "Sn", "Sn", "Pd", "Pd", "Pd", "Sn", "Sn", "Sn", "Sn", "Sn", "Sn", "Sn", "Sn", "Sn", "Sn", "Sn", "Sn", "Pd", "Pd", "Pd", "Sn", "Sn", "Sn", "Sn", "Sn", "Sn", "Sn", "Sn", "Sn", "Sn", "Sn", "Sn", "Pd", "Pd", "Pd"], "cartesian_positions_angstrom": [[-3.013, 3.422, -17.227], [-0.693, 9.726, -17.155], [-2.263, 7.307, -16.89], [2.049, 2.262, -16.973], [3.555, 4.772, -16.956], [4.344, 8.338, -16.83], [1.5, 7.332, -15.976], [-0.023, 4.618, -16.084], [6.564, 5.931, -15.8], [-6.626, 3.256, -15.907], [-5.105, 5.924, -15.843], [-0.779, 1.148, -15.836], [-2.551, 5.18, -15.293], [-9.116, 4.017, -15.246], [3.974, 6.373, -14.847], [-2.389, 2.853, -13.955], [-6.003, 7.836, -13.713], [-1.811, 9.769, -13.758], [-5.208, 2.113, -13.491], [1.7, 5.805, -13.175], [-2.237, 6.282, -12.948], [-8.471, 4.912, -12.91], [3.798, 7.345, -12.168], [-0.189, 7.838, -12.159], [-4.044, 7.954, -11.855], [-6.145, 4.051, -11.868], [2.849, 3.518, -11.8], [0.088, 0.393, -11.816], [-1.38, 4.048, -11.744], [-0.068, 7.549, -9.48], [4.259, 7.526, -9.435], [-2.204, 11.206, -9.242], [-4.411, 7.468, -9.269], [-6.522, 3.705, -9.263], [-2.146, 3.715, -9.232], [2.176, 3.723, -9.157], [-8.7, 4.963, -8.394], [4.346, 5.056, -8.418], [-4.332, 4.977, -8.406], [-2.201, 8.717, -8.4], [-2.251, 1.194, -8.449], [0.03, 5.07, -8.424], [2.107, 8.731, -8.45], [-8.692, 5.018, -5.757], [4.346, 5.018, -5.757], [-4.346, 5.018, -5.757], [-2.173, 8.782, -5.757], [-2.173, 1.255, -5.757], [0.0, 5.018, -5.757], [2.173, 8.782, -5.757], [-6.519, 3.764, -4.877], [-4.346, 7.528, -4.877], [-2.173, 3.764, -4.877], [0.0, 7.528, -4.877], [0.0, 0.0, -4.877], [2.173, 3.764, -4.877], [4.346, 7.528, -4.877], [-6.519, 3.764, -2.212], [-4.346, 7.528, -2.212], [-2.173, 3.764, -2.212], [0.0, 7.528, -2.212], [0.0, 0.0, -2.212], [2.173, 3.764, -2.212], [4.346, 7.528, -2.212], [-8.692, 5.018, -1.332], [4.346, 5.018, -1.332], [-4.346, 5.018, -1.332], [-2.173, 8.782, -1.332], [-2.173, 1.255, -1.332], [0.0, 5.018, -1.332], [2.173, 8.782, -1.332], [-8.692, 5.018, 1.332], [4.346, 5.018, 1.332], [-4.346, 5.018, 1.332], [-2.173, 8.782, 1.332], [-2.173, 1.255, 1.332], [0.0, 5.018, 1.332], [2.173, 8.782, 1.332], [-6.519, 3.764, 2.212], [-4.346, 7.528, 2.212], [-2.173, 3.764, 2.212], [0.0, 7.528, 2.212], [0.0, 0.0, 2.212], [2.173, 3.764, 2.212], [4.346, 7.528, 2.212], [-6.519, 3.764, 4.877], [-4.346, 7.528, 4.877], [-2.173, 3.764, 4.877], [0.0, 7.528, 4.877], [0.0, 0.0, 4.877], [2.173, 3.764, 4.877], [4.346, 7.528, 4.877], [-8.692, 5.018, 5.757], [4.346, 5.018, 5.757], [-4.346, 5.018, 5.757], [-2.173, 8.782, 5.757], [-2.173, 1.255, 5.757], [0.0, 5.018, 5.757], [2.173, 8.782, 5.757], [-8.673, 4.941, 8.406], [4.377, 5.02, 8.431], [-4.342, 5.024, 8.422], [-2.181, 8.798, 8.41], [-2.132, 1.26, 8.432], [-0.038, 5.012, 8.421], [2.212, 8.792, 8.427], [2.168, 3.721, 9.159], [0.008, 7.54, 9.225], [-4.322, 7.524, 9.312], [4.382, 7.532, 9.295], [-2.187, 3.763, 9.327], [-10.842, 3.751, 9.349], [-6.495, 3.761, 9.344], [2.156, 3.614, 11.777], [-0.134, 7.647, 11.864], [-4.136, 7.488, 11.988], [4.417, 7.579, 11.974], [-2.126, 11.095, 12.028], [-2.232, 3.772, 12.019], [-6.461, 3.872, 12.022], [4.343, 4.954, 12.562], [0.057, 5.048, 12.622], [2.164, 8.78, 12.743], [-2.052, 1.255, 12.845], [-8.684, 4.991, 13.002], [-4.327, 5.044, 13.019], [-2.135, 8.734, 13.136], [3.464, 4.51, 15.069], [0.496, 5.292, 15.286], [1.748, 8.069, 15.351], [-7.774, 4.89, 15.692], [-1.417, 1.362, 15.686], [-5.068, 6.308, 15.717], [4.677, 7.429, 15.899], [-1.029, 3.752, 16.857], [5.162, 5.025, 17.063], [1.029, 10.05, 16.979], [-1.565, 10.901, 17.37], [-3.564, 4.533, 17.604], [1.425, 2.789, 17.655], [-5.157, 1.88, 17.924], [-3.214, 8.303, 18.057], [2.63, 5.703, 18.074], [5.655, 6.993, 18.9], [0.666, 8.188, 18.904], [-0.832, 5.629, 18.82], [-5.91, 6.704, 18.85], [-1.47, 1.984, 18.902], [-7.437, 4.196, 19.099], [-3.367, 6.172, 19.867], [0.942, 1.176, 19.916], [3.167, 7.568, 20.088], [-3.564, 8.761, 21.097], [0.62, 3.806, 20.847], [-5.819, 2.574, 21.21], [3.441, 4.796, 20.874], [-3.02, 3.606, 20.914], [-0.827, 9.932, 20.985], [-5.288, 6.101, 21.956], [-0.862, 1.106, 22.063], [1.176, 7.48, 22.018], [5.062, 7.581, 22.079], [-1.51, 6.287, 21.93], [-8.112, 5.093, 22.166], [5.226, 4.902, 22.97], [-1.135, 3.726, 23.031], [0.859, 10.019, 23.241]]}}], "notes_on_the_results": {"notes": ["in cell 1 the two interfaces together are rich in the semiconductor's anions, as the search could choose among a face's endings and add atoms; a real contact with fewer to draw on could have another barrier", "at electron barriers under 0.16 eV the Fermi level is inside r²SCAN's own conduction band, whose electrons may hold the barrier up", "the search could add or remove atoms at the chemical potentials given, as if from a reservoir, and the interface energy includes what that gained; had the two crystals been their only source, with pure elements left over, the same cells would give 0.92 J/m², or less if those elements reacted in turn", "the calculated gap is 0.2 to 0.4 eV narrower than the measured one"]}, "run_times": ["structure search with the learned potential PET-MAD (199 atoms): 779 s on 16 vCPUs (AMD EPYC).", "structure search with the learned potential PET-MAD (167 atoms): 1,375 s on 16 vCPUs (AMD EPYC).", "r²SCAN relaxation of a contact's cell in our DFT code (167 atoms): 130 s on 32 vCPUs (Intel Xeon).", "r²SCAN single point of a contact's cell in our DFT code (167 atoms): 239 s on 60 vCPUs (Intel Xeon).", "r²SCAN single point of the bulk semiconductor in our DFT code (4 atoms): 6 s on 16 vCPUs (AMD EPYC).", "r²SCAN single points of the bulk references in our DFT code, 5 runs (1 to 10 atoms): 3 to 10 s each on 8 vCPUs (AMD EPYC, Intel Xeon).", "r²SCAN single points of the bulk references in our DFT code (2 atoms): 4 s on 16 vCPUs (AMD EPYC)."]}